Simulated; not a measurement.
{"reaction": "Ti(CF3)(OMe)3 → Ti(OMe)3 + CF3", "what": "Loss of CF3 from trimethoxo(trifluoromethyl)titanium as a radical, in the gas", "ligands": {"CF3": "trifluoromethyl", "OMe": "methoxo"}, "about": "Each species is calculated as one uncharged molecule in vacuum, in its lowest form found, whatever its form in a real solid, liquid or vapour. Molecules are chosen to fill series, and some have never been made.", "series": ["Loss of CF3 from M(CF3)(OMe)3 as a radical, in the gas", "Loss of X from Ti(OMe)3X as a radical, in the gas", "Loss of CF3 from Ti(CF3)Z3 as a radical, in the gas"], "method": {"program": "The DFT code, in Gaussian basis sets, with all electrons and scalar relativity (X2C).", "structures": "Shapes, conformers and spins were searched with the learned potential OrbMol-v2. The lowest few of each spin were then relaxed in PBE0-D3(BJ), which also gave the harmonic vibrations. That used x2c-TZVPPall on C and H, and the energies' basis on other atoms.", "energies": "Single points on those structures, each with a search for lower electronic states, in x2c-TZVPPall (quadruple zeta from K on) with added diffuse functions, and with no counterpoise correction. Open shells are unrestricted, and so is a singlet where that lowers it. Each species has the spin that is lowest in ωB97M-V, which is the main method. ωB97M(2) is a double hybrid. Its second-order term can fail badly for a partly filled d shell, above all in the first row.", "CCSD(T)": "On restricted Hartree–Fock orbitals, in x2c-TZVPPall, plus MP2's change on going to x2c-QZVPPall with added diffuse functions. Hf to Hg instead have cc-pwCVTZ-PP and cc-pwCVQZ-PP, with core potentials. The valence is correlated, with any shells just under it, and the rest is frozen. It isn't extrapolated to a complete basis.", "thermal_terms": "An ideal gas at 1 bar, of rigid rotors with PBE0-D3(BJ)'s unscaled harmonic vibrations. The entropy of modes under about 100 cm⁻¹ is damped by Grimme's formula. Only one conformer counts, so entropies and free energies of floppy molecules are rough. All the methods share these terms, and the spin–orbit shift.", "charges_and_bond_orders": "Intrinsic charges and spin populations come from the DFT code's own form of intrinsic atomic orbitals, and bond orders are Wiberg–Mayer indices in similar orbitals.", "spin_orbit_coupling": "Only degenerate radicals' first-order lowering is counted, from their PBE0 orbitals, or for a free atom from the DFT code's built-in PBE atom."}, "check_against_measurements": "On 30 measured transition metals' bond enthalpies (nearly all to F, Cl or methyl, and none of them to Zr or Hf), ωB97M-V is off by a mean of 18 kJ/mol (4.8%), and passes the marks that were set beforehand. Its changes between like molecules are 23% off, and 47 of the 49 clear ones have the right sign. The other methods' mean errors are PBE0-D3(BJ) 3.7%, r²SCAN-D4 6.2%, ωB97M(2) 5.3%, CCSD(T) 3.8% on 25. CCSD(T)'s leaves out 1 case with a free Cu atom or opposed spins, withheld by a rule made after this check showed that such values can be far off.", "check_of_the_search": "Of 139 random reactions that were searched again, with 2.5 times the effort and other random starts, 0 of 263 species and 2 of 32 saddles came out over 4 kJ/mol lower. The largest fall in a barrier was 41 kJ/mol (13%). The reaction enthalpies moved by a mean of 0.1 kJ/mol (0.04%). That leaves out 1 whose repeat hadn't ended.", "products_less_reactants": {"enthalpy_at_298_K_kJ_per_mol": {"ωB97M-V": 251.1, "PBE0-D3(BJ)": 239.8, "r²SCAN-D4": 257.9, "ωB97M(2)": 260.8, "CCSD(T)": 262.1}, "agreement": "The 5 values agree on its sign. They span 22 kJ/mol, or 9% of ωB97M-V's.", "its_parts_kJ_per_mol": {"ωB97M-V electronic energy": 256.6, "spin–orbit shift": 0.0, "PBE0-D3(BJ) zero-point energy": -5.7, "heating to 298 K": 0.2}, "PBE0-D3(BJ)_entropy_at_298_K_J_per_mol_K": 192, "ωB97M-V_Gibbs_energy_at_1_bar_kJ_per_mol": {"298 K": 194, "500 K": 153, "700 K": 113}, "D3(BJ)_dispersion's_part_of_PBE0's_value_kJ_per_mol": 10.2}, "the_broken_bond_in_PBE0-D3(BJ)": {"ligand": "CF3", "distances_Å": {"Ti–C": 2.158}, "bond_order": 0.69, "relaxed_force_constant_N_per_m": 178, "ligand's_intrinsic_charge_e": -0.43, "ligand's_Bader_charge_e": -0.59, "electronic_energy_to_part_the_unrelaxed_fragments_kJ_per_mol": 298, "their_relaxation_afterwards_kJ_per_mol": {"the rest": -22, "the ligand": -29}}, "ceilings_on_the_rate": {"method": "A rough ceiling, as no path was searched: the equilibrium constant, times the rate at which the two products would rejoin if every collision of hard spheres 5 Å across did so, and at most kT/h. A barrier to rejoining, a change of spin or the need to line up makes the real rate lower, perhaps by powers of ten. It's the forward rate alone, in the high-pressure limit, so a small molecule at a reactor's pressure can be far slower, and a surface far faster. The rates aren't checked against measurements, and an error of 10 kJ/mol changes one 8-fold at 300 °C. The methods share their entropies, whose error can be tenfold too, and isn't in the spread.", "200 °C": {"log10_of_the_rate_per_s": {"ωB97M-V": -7.8, "PBE0-D3(BJ)": -6.5, "r²SCAN-D4": -8.5, "ωB97M(2)": -8.8, "CCSD(T)": -9.0}, "spread_across_methods_in_powers_of_ten": 2.5, "in_ωB97M-V": {"set_by": "the products' parting", "ΔH_kJ_per_mol": 248, "log10_of_the_prefactor_of_exp(−ΔH/RT)_per_s": 19.7}}, "300 °C": {"log10_of_the_rate_per_s": {"ωB97M-V": -2.9, "PBE0-D3(BJ)": -1.9, "r²SCAN-D4": -3.5, "ωB97M(2)": -3.8, "CCSD(T)": -3.9}, "spread_across_methods_in_powers_of_ten": 2.0, "in_ωB97M-V": {"set_by": "the products' parting", "ΔH_kJ_per_mol": 247, "log10_of_the_prefactor_of_exp(−ΔH/RT)_per_s": 19.6}}, "400 °C": {"log10_of_the_rate_per_s": {"ωB97M-V": 0.5, "PBE0-D3(BJ)": 1.4, "r²SCAN-D4": 0.0, "ωB97M(2)": -0.3, "CCSD(T)": -0.4}, "spread_across_methods_in_powers_of_ten": 1.7, "in_ωB97M-V": {"set_by": "the products' parting", "ΔH_kJ_per_mol": 245, "log10_of_the_prefactor_of_exp(−ΔH/RT)_per_s": 19.5}}}, "species": [{"species": "Ti(CF3)(OMe)3", "name": "trimethoxo(trifluoromethyl)titanium", "formula": "C4H9F3O3Ti", "spin": "singlet", "starts_relaxed": {"by the learned potential": 32, "by DFT, until clearly higher": 1}, "in_PBE0-D3(BJ)": {"bonds_to_the_centre": [{"ligand": "CF3", "count": 1, "distances_Å": {"Ti–C": 2.158}, "bond_order": 0.69, "relaxed_force_constant_N_per_m": 178, "ligand's_intrinsic_charge_e": -0.43}, {"ligand": "OMe", "count": 3, "distances_Å": {"Ti–O": 1.764}, "bond_order": 1.05, "relaxed_force_constant_N_per_m": 405, "ligand's_intrinsic_charge_e": -0.32}], "angles_degrees": {"C–Ti–O": [103], "O–Ti–O": [115]}, "centre's_charge_e": {"intrinsic": 1.39, "Bader": 2.22}, "dipole_moment_D": 4.77, "highest_filled_level_eV": -7.85, "orbital_gap_eV": 6.57, "zero_point_energy_kJ_per_mol": 363.9, "entropy_at_298_K_J_per_mol_K": 541, "strongest_harmonic_infrared_bands_[cm⁻¹,km/mol]": [[661, 251], [1070, 446], [1162, 330], [1206, 1392], [3023, 234]], "atoms_Å": "Ti 0.000 0.000 0.000; F 1.493 2.066 1.505; C 1.074 0.791 1.696; F 0.329 0.810 2.828; F 2.186 0.076 1.994; C -0.272 -3.036 0.586; O -0.373 -1.649 0.504; H -1.237 -3.496 0.355; H 0.478 -3.415 -0.114; H 0.017 -3.323 1.600; C 1.794 0.643 -2.450; O 1.173 0.136 -1.311; H 1.892 -0.143 -3.204; H 2.792 1.005 -2.193; H 1.218 1.470 -2.873; C -2.706 1.519 0.000; O -1.391 1.078 -0.124; H -3.351 0.722 0.381; H -2.746 2.363 0.693; H -3.085 1.846 -0.972"}}, {"species": "Ti(OMe)3", "name": "trimethoxotitanium", "formula": "C3H9O3Ti", "spin": "doublet", "⟨S²⟩_in_ωB97M-V": 0.752, "starts_relaxed": {"by the learned potential": 32, "by DFT, until clearly higher": 1}, "in_PBE0-D3(BJ)": {"bonds_to_the_centre": [{"ligand": "OMe", "count": 3, "distances_Å": {"Ti–O": 1.791}, "bond_order": 0.95, "relaxed_force_constant_N_per_m": 405, "ligand's_intrinsic_charge_e": -0.42}], "angles_degrees": {"O–Ti–O": [120]}, "centre's_charge_e": {"intrinsic": 1.25, "Bader": 1.92}, "centre's_intrinsic_spin_population": 1.07, "dipole_moment_D": 0.03, "highest_filled_level_eV": -5.28, "orbital_gap_eV": 4.35, "zero_point_energy_kJ_per_mol": 325.9, "entropy_at_298_K_J_per_mol_K": 468, "strongest_harmonic_infrared_bands_[cm⁻¹,km/mol]": [[206, 29], [620, 308], [1226, 1595], [3004, 346], [3072, 224]], "atoms_Å": "Ti 0.000 0.000 0.000; C -2.949 -1.004 0.613; O -1.660 -0.564 0.366; H -2.949 -1.786 1.380; H -3.402 -1.415 -0.295; H -3.578 -0.181 0.968; C 1.342 -0.716 -2.787; O 0.753 -0.405 -1.573; H 0.824 -1.552 -3.268; H 2.392 -0.996 -2.649; H 1.306 0.144 -3.464; C 1.593 1.722 2.140; O 0.903 0.973 1.202; H 1.479 2.792 1.937; H 2.661 1.483 2.119; H 1.217 1.525 3.150"}}, {"species": "CF3", "name": "trifluoromethyl radical", "formula": "CF3", "smiles": "F[C](F)F", "spin": "doublet", "⟨S²⟩_in_ωB97M-V": 0.752}], "run_times": ["search over shapes, conformers and spins, with the learned potential OrbMol-v2, 3 runs (4 to 20 atoms): 13 to 204 s each on 4 vCPUs (AMD EPYC).", "PBE0-D3(BJ) relaxations and vibrations, in the DFT code, 2 runs (16 to 20 atoms): 177 to 348 s each on 8 vCPUs (AMD EPYC).", "single points in four functionals, with PBE0's charges and bond orders, in the DFT code, 2 runs (16 to 20 atoms): 165 to 166 s each on 8 vCPUs (AMD EPYC).", "PBE0-D3(BJ) relaxations and vibrations, in the DFT code (4 atoms): 25 s on 4 vCPUs (AMD EPYC).", "single points in four functionals, with PBE0's charges and bond orders, in the DFT code (4 atoms): 10 s on 4 vCPUs (AMD EPYC).", "CCSD(T) in a triple-zeta basis, and MP2 in a quadruple-zeta one, in the DFT code (20 atoms): 26 s on one H200.", "CCSD(T) in a triple-zeta basis, and MP2 in a quadruple-zeta one, in the DFT code, in which at least one calculation stopped for want of memory (16 atoms): 215 s on 16 vCPUs (AMD EPYC).", "CCSD(T) in a triple-zeta basis, and MP2 in a quadruple-zeta one, in the DFT code (16 atoms): 926 s on 32 vCPUs (AMD EPYC).", "CCSD(T) in a triple-zeta basis, and MP2 in a quadruple-zeta one, in the DFT code (4 atoms): 17 s on 4 vCPUs (AMD EPYC).", "PBE0-D3(BJ) single points of the two unrelaxed fragments, in the DFT code (16 atoms): 17 s on 8 vCPUs (AMD EPYC)."]}